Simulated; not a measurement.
{"formula": "K3Ce3SnSe8", "space_group": "R-3m", "property": "a calculation that gave no result", "of": {"calculation": "magnetocrystalline anisotropy", "settings": {"functional": "r2SCAN", "self-consistent": false}}, "method": {"name": "magnetocrystalline anisotropy, for the crystal as relaxed in r²SCAN+rVV10", "program": "dft"}, "notes": ["The remaining notes are on the crystal's structure and ground state.", "r²SCAN leaves the 4f electron of trivalent Ce at the Fermi level, which can make an insulator a metal. A partly filled 4f shell has several states in r²SCAN, and a calculation can end in one that is up to 0.1 eV per atom above the lowest.", "r²SCAN+rVV10 can give a metal moments that are too large, or that the real one lacks, and can choose the wrong order."], "caution": "The crystal's structure or ground state is in some doubt; see the notes after the results.", "structure": {"cell": {"a": 8.506, "c": 22.956}, "sites": [["K", "9d", 0.5, 0, 0.5], ["Ce", "9e", 0.5, 0, 0], ["Sn", "3a", 0, 0, 0], ["Se", "6c", 0, 0, 0.2623], ["Se", "18h", 0.1743, 0.8257, 0.5988]], "relaxed_in": "r²SCAN+rVV10", "starting_structure": "a calculated one from the Alexandria database"}, "ground_state": {"method": "r²SCAN+rVV10", "program": "dft", "energy_above_hull_meV_per_atom": 44, "magnetic_order": "ferromagnetic", "kind_of_order_is_decided_in_this_method": false}, "notes_on_the_results": {"notes": ["The anisotropy is not settled, since the spins' response to spin–orbit coupling could not be solved.", "The remaining notes are on the crystal's structure and ground state.", "The magnetic order is undecided, since the lowest states are too close to rank with confidence.", "The ground state's Fermi level lies about 0.5 eV below a gap of about 0.3 eV, with 2 holes between them for every 15 atoms."]}, "run_times": {"this_calculation": ["r²SCAN single point with force-theorem magnetic anisotropy, stopped by an error (15 atoms, 108 k-points, spin-polarised): 2.8 min on 16 vCPUs (Intel Xeon)."]}}